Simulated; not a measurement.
{"formula": "Ba9Sc2Si6O24", "space_group": "R-3", "property": "infrared spectrum", "method": {"name": "r²SCAN, from the harmonic vibrations at Γ and the Born charges", "program": "dft", "known_error": "In our tests of r²SCAN on 200 measured infrared and Raman lines of 41 crystals, half of the frequencies were within 1.6% and nine in ten within 7%, soft ones worst, but no intensity was compared with a measurement."}, "notes": ["By symmetry, the optical modes are 20Ag + 20Eg, seen in Raman spectra alone; and 20Au + 20Eu, seen in infrared spectra alone.", "Only a few kinds of bond are examined in naming a mode's motion, so it may also stretch others.", "The lines are at their harmonic, transverse frequencies. Stability away from Γ wasn't calculated. Intensities are areas, averaged over directions and for a mole of the formula as it's written. A relative one has the largest as 100, and is null where symmetry forbids the line. Brackets give the direction of the field that is absorbed. Only the main shares of the kinetic energy are given.", "The remaining notes are on the crystal's structure and ground state.", "The gap in r²SCAN is typically 20 to 30% too narrow, by our tests."], "values": {"infrared_active_lines": 40, "strongest_line_cm-1": 809, "its_intensity_km_per_mol": 6897, "total_intensity_km_per_mol": 31676, "highest_polar_longitudinal_frequency_cm-1": 1061, "lines": [{"frequency_cm-1": 50, "symmetry": "Eu (⊥ c)", "relative_intensity": 2, "raman_active": false, "kinetic_energy": "Ba 91%"}, {"frequency_cm-1": 61, "symmetry": "Eg", "relative_intensity": null, "raman_active": true, "kinetic_energy": "Ba 84%, O 15%"}, {"frequency_cm-1": 73, "symmetry": "Au (∥ c)", "relative_intensity": 0, "raman_active": false, "kinetic_energy": "Ba 95%"}, {"frequency_cm-1": 76, "symmetry": "Ag", "relative_intensity": null, "raman_active": true, "kinetic_energy": "Ba 91%"}, {"frequency_cm-1": 81, "symmetry": "Eg", "relative_intensity": null, "raman_active": true, "kinetic_energy": "Ba 96%"}, {"frequency_cm-1": 85, "symmetry": "Eu (⊥ c)", "relative_intensity": 1, "raman_active": false, "kinetic_energy": "Ba 88%"}, {"frequency_cm-1": 87, "symmetry": "Ag", "relative_intensity": null, "raman_active": true, "kinetic_energy": "Ba 88%"}, {"frequency_cm-1": 93, "symmetry": "Ag", "relative_intensity": null, "raman_active": true, "kinetic_energy": "Ba 95%"}, {"frequency_cm-1": 97, "symmetry": "Eu (⊥ c)", "relative_intensity": 5, "raman_active": false, "kinetic_energy": "Ba 74%, O 22%"}, {"frequency_cm-1": 97, "symmetry": "Eg", "relative_intensity": null, "raman_active": true, "kinetic_energy": "Ba 72%, O 23%"}, {"frequency_cm-1": 101, "symmetry": "Au (∥ c)", "relative_intensity": 0, "raman_active": false, "kinetic_energy": "Ba 95%"}, {"frequency_cm-1": 116, "symmetry": "Eu (⊥ c)", "relative_intensity": 0, "raman_active": false, "kinetic_energy": "Ba 83%, O 15%"}, {"frequency_cm-1": 117, "symmetry": "Eg", "relative_intensity": null, "raman_active": true, "kinetic_energy": "O 55%, Ba 43%"}, {"frequency_cm-1": 118, "symmetry": "Au (∥ c)", "relative_intensity": 1, "raman_active": false, "kinetic_energy": "Ba 91%"}, {"frequency_cm-1": 119, "symmetry": "Ag", "relative_intensity": null, "raman_active": true, "kinetic_energy": "O 47%, Ba 45%"}, {"frequency_cm-1": 121, "symmetry": "Au (∥ c)", "relative_intensity": 1, "raman_active": false, "kinetic_energy": "Ba 90%"}, {"frequency_cm-1": 126, "symmetry": "Eg", "relative_intensity": null, "raman_active": true, "kinetic_energy": "Ba 74%, O 20%"}, {"frequency_cm-1": 137, "symmetry": "Ag", "relative_intensity": null, "raman_active": true, "kinetic_energy": "Ba 50%, O 40%"}, {"frequency_cm-1": 140, "symmetry": "Eu (⊥ c)", "relative_intensity": 7, "raman_active": false, "kinetic_energy": "O 47%, Ba 43%"}, {"frequency_cm-1": 143, "symmetry": "Au (∥ c)", "relative_intensity": 0, "raman_active": false, "kinetic_energy": "O 80%"}, {"frequency_cm-1": 145, "symmetry": "Eu (⊥ c)", "relative_intensity": 29, "raman_active": false, "kinetic_energy": "O 51%, Ba 38%"}, {"frequency_cm-1": 148, "symmetry": "Eg", "relative_intensity": null, "raman_active": true, "kinetic_energy": "O 80%", "motion": "turns SiO₄ groups"}, {"frequency_cm-1": 148, "symmetry": "Ag", "relative_intensity": null, "raman_active": true, "kinetic_energy": "O 86%", "motion": "turns SiO₄ groups"}, {"frequency_cm-1": 156, "symmetry": "Au (∥ c)", "relative_intensity": 24, "raman_active": false, "kinetic_energy": "O 43%, Ba 40%"}, {"frequency_cm-1": 163, "symmetry": "Ag", "relative_intensity": null, "raman_active": true, "kinetic_energy": "O 81%", "motion": "turns SiO₄ groups"}, {"frequency_cm-1": 165, "symmetry": "Au (∥ c)", "relative_intensity": 0, "raman_active": false, "kinetic_energy": "O 87%", "motion": "turns SiO₄ groups"}, {"frequency_cm-1": 175, "symmetry": "Eu (⊥ c)", "relative_intensity": 2, "raman_active": false, "kinetic_energy": "O 86%", "motion": "turns SiO₄ groups"}, {"frequency_cm-1": 180, "symmetry": "Eg", "relative_intensity": null, "raman_active": true, "kinetic_energy": "O 82%"}, {"frequency_cm-1": 192, "symmetry": "Au (∥ c)", "relative_intensity": 0, "raman_active": false, "kinetic_energy": "O 82%, Si 15%"}, {"frequency_cm-1": 192, "symmetry": "Ag", "relative_intensity": null, "raman_active": true, "kinetic_energy": "O 79%, Si 17%", "motion": "shifts SiO₄ groups"}, {"frequency_cm-1": 195, "symmetry": "Eu (⊥ c)", "relative_intensity": 0, "raman_active": false, "kinetic_energy": "O 75%, Si 20%", "motion": "shifts SiO₄ groups"}, {"frequency_cm-1": 197, "symmetry": "Eg", "relative_intensity": null, "raman_active": true, "kinetic_energy": "O 79%"}, {"frequency_cm-1": 214, "symmetry": "Au (∥ c)", "relative_intensity": 0, "raman_active": false, "kinetic_energy": "O 98%", "motion": "turns SiO₄ groups"}, {"frequency_cm-1": 218, "symmetry": "Eg", "relative_intensity": null, "raman_active": true, "kinetic_energy": "O 59%, Si 28%", "motion": "shifts SiO₄ groups"}, {"frequency_cm-1": 227, "symmetry": "Eu (⊥ c)", "relative_intensity": 0, "raman_active": false, "kinetic_energy": "O 70%, Si 24%", "motion": "shifts SiO₄ groups"}, {"frequency_cm-1": 238, "symmetry": "Eg", "relative_intensity": null, "raman_active": true, "kinetic_energy": "O 78%"}, {"frequency_cm-1": 241, "symmetry": "Ag", "relative_intensity": null, "raman_active": true, "kinetic_energy": "O 65%, Si 27%", "motion": "shifts SiO₄ groups"}, {"frequency_cm-1": 252, "symmetry": "Eu (⊥ c)", "relative_intensity": 14, "raman_active": false, "kinetic_energy": "O 92%", "motion": "turns SiO₄ groups"}, {"frequency_cm-1": 253, "symmetry": "Ag", "relative_intensity": null, "raman_active": true, "kinetic_energy": "O 73%, Si 25%", "motion": "shifts SiO₄ groups"}, {"frequency_cm-1": 260, "symmetry": "Au (∥ c)", "relative_intensity": 0, "raman_active": false, "kinetic_energy": "O 79%, Si 18%", "motion": "shifts SiO₄ groups"}, {"frequency_cm-1": 274, "symmetry": "Ag", "relative_intensity": null, "raman_active": true, "kinetic_energy": "Sc 68%, O 31%"}, {"frequency_cm-1": 301, "symmetry": "Eu (⊥ c)", "relative_intensity": 46, "raman_active": false, "kinetic_energy": "Sc 54%, O 44%"}, {"frequency_cm-1": 307, "symmetry": "Eg", "relative_intensity": null, "raman_active": true, "kinetic_energy": "Sc 63%, O 33%"}, {"frequency_cm-1": 310, "symmetry": "Au (∥ c)", "relative_intensity": 25, "raman_active": false, "kinetic_energy": "Sc 60%, O 35%"}, {"frequency_cm-1": 334, "symmetry": "Eu (⊥ c)", "relative_intensity": 10, "raman_active": false, "kinetic_energy": "O 84%", "motion": "bends SiO₄ groups"}, {"frequency_cm-1": 357, "symmetry": "Au (∥ c)", "relative_intensity": 4, "raman_active": false, "kinetic_energy": "O 82%", "motion": "bends SiO₄ groups"}, {"frequency_cm-1": 358, "symmetry": "Ag", "relative_intensity": null, "raman_active": true, "kinetic_energy": "O 95%", "motion": "bends SiO₄ groups"}, {"frequency_cm-1": 367, "symmetry": "Eg", "relative_intensity": null, "raman_active": true, "kinetic_energy": "O 96%", "motion": "bends SiO₄ groups"}, {"frequency_cm-1": 386, "symmetry": "Eu (⊥ c)", "relative_intensity": 5, "raman_active": false, "kinetic_energy": "O 95%", "motion": "bends SiO₄ groups"}, {"frequency_cm-1": 391, "symmetry": "Eg", "relative_intensity": null, "raman_active": true, "kinetic_energy": "O 93%", "motion": "bends SiO₄ groups"}, {"frequency_cm-1": 394, "symmetry": "Au (∥ c)", "relative_intensity": 0, "raman_active": false, "kinetic_energy": "O 97%", "motion": "bends SiO₄ groups"}, {"frequency_cm-1": 398, "symmetry": "Ag", "relative_intensity": null, "raman_active": true, "kinetic_energy": "O 96%", "motion": "bends SiO₄ groups"}, {"frequency_cm-1": 465, "symmetry": "Eu (⊥ c)", "relative_intensity": 5, "raman_active": false, "kinetic_energy": "O 66%, Si 33%", "motion": "bends SiO₄ groups"}, {"frequency_cm-1": 476, "symmetry": "Ag", "relative_intensity": null, "raman_active": true, "kinetic_energy": "O 68%, Si 31%", "motion": "bends SiO₄ groups"}, {"frequency_cm-1": 479, "symmetry": "Au (∥ c)", "relative_intensity": 1, "raman_active": false, "kinetic_energy": "O 63%, Si 32%", "motion": "bends SiO₄ groups"}, {"frequency_cm-1": 486, "symmetry": "Eg", "relative_intensity": null, "raman_active": true, "kinetic_energy": "O 75%, Si 24%", "motion": "bends SiO₄ groups"}, {"frequency_cm-1": 493, "symmetry": "Au (∥ c)", "relative_intensity": 10, "raman_active": false, "kinetic_energy": "O 71%, Si 28%", "motion": "bends SiO₄ groups"}, {"frequency_cm-1": 497, "symmetry": "Eg", "relative_intensity": null, "raman_active": true, "kinetic_energy": "O 70%, Si 27%", "motion": "bends SiO₄ groups"}, {"frequency_cm-1": 498, "symmetry": "Eu (⊥ c)", "relative_intensity": 11, "raman_active": false, "kinetic_energy": "O 73%, Si 26%", "motion": "bends SiO₄ groups"}, {"frequency_cm-1": 522, "symmetry": "Ag", "relative_intensity": null, "raman_active": true, "kinetic_energy": "O 78%, Si 21%", "motion": "bends SiO₄ groups"}, {"frequency_cm-1": 534, "symmetry": "Au (∥ c)", "relative_intensity": 0, "raman_active": false, "kinetic_energy": "O 61%, Si 38%", "motion": "bends SiO₄ groups"}, {"frequency_cm-1": 540, "symmetry": "Eg", "relative_intensity": null, "raman_active": true, "kinetic_energy": "O 68%, Si 27%", "motion": "bends SiO₄ groups"}, {"frequency_cm-1": 548, "symmetry": "Ag", "relative_intensity": null, "raman_active": true, "kinetic_energy": "O 65%, Si 28%", "motion": "bends SiO₄ groups"}, {"frequency_cm-1": 549, "symmetry": "Eu (⊥ c)", "relative_intensity": 3, "raman_active": false, "kinetic_energy": "O 68%, Si 26%", "motion": "bends SiO₄ groups"}, {"frequency_cm-1": 805, "symmetry": "Eg", "relative_intensity": null, "raman_active": true, "kinetic_energy": "O 63%, Si 37%", "motion": "stretches Si–O antisymmetrically"}, {"frequency_cm-1": 809, "symmetry": "Eu (⊥ c)", "relative_intensity": 100, "raman_active": false, "kinetic_energy": "O 62%, Si 38%", "motion": "stretches Si–O antisymmetrically"}, {"frequency_cm-1": 823, "symmetry": "Ag", "relative_intensity": null, "raman_active": true, "kinetic_energy": "O 62%, Si 38%", "motion": "stretches Si–O antisymmetrically"}, {"frequency_cm-1": 832, "symmetry": "Eg", "relative_intensity": null, "raman_active": true, "kinetic_energy": "O 84%, Si 15%", "motion": "stretches Si–O"}, {"frequency_cm-1": 833, "symmetry": "Au (∥ c)", "relative_intensity": 26, "raman_active": false, "kinetic_energy": "O 86%", "motion": "stretches Si–O"}, {"frequency_cm-1": 834, "symmetry": "Eu (⊥ c)", "relative_intensity": 10, "raman_active": false, "kinetic_energy": "O 85%", "motion": "stretches Si–O"}, {"frequency_cm-1": 871, "symmetry": "Ag", "relative_intensity": null, "raman_active": true, "kinetic_energy": "O 97%", "motion": "stretches Si–O symmetrically"}, {"frequency_cm-1": 879, "symmetry": "Eu (⊥ c)", "relative_intensity": 33, "raman_active": false, "kinetic_energy": "O 71%, Si 29%", "motion": "stretches Si–O"}, {"frequency_cm-1": 885, "symmetry": "Eg", "relative_intensity": null, "raman_active": true, "kinetic_energy": "O 69%, Si 31%", "motion": "stretches Si–O"}, {"frequency_cm-1": 888, "symmetry": "Au (∥ c)", "relative_intensity": 15, "raman_active": false, "kinetic_energy": "O 72%, Si 28%", "motion": "stretches Si–O"}, {"frequency_cm-1": 944, "symmetry": "Ag", "relative_intensity": null, "raman_active": true, "kinetic_energy": "O 63%, Si 37%", "motion": "stretches Si–O antisymmetrically"}, {"frequency_cm-1": 948, "symmetry": "Au (∥ c)", "relative_intensity": 3, "raman_active": false, "kinetic_energy": "O 69%, Si 31%", "motion": "stretches Si–O antisymmetrically"}, {"frequency_cm-1": 989, "symmetry": "Eg", "relative_intensity": null, "raman_active": true, "kinetic_energy": "O 55%, Si 45%", "motion": "stretches Si–O antisymmetrically"}, {"frequency_cm-1": 997, "symmetry": "Ag", "relative_intensity": null, "raman_active": true, "kinetic_energy": "O 53%, Si 47%", "motion": "stretches Si–O antisymmetrically"}, {"frequency_cm-1": 999, "symmetry": "Eu (⊥ c)", "relative_intensity": 15, "raman_active": false, "kinetic_energy": "O 54%, Si 46%", "motion": "stretches Si–O antisymmetrically"}, {"frequency_cm-1": 1007, "symmetry": "Au (∥ c)", "relative_intensity": 46, "raman_active": false, "kinetic_energy": "O 56%, Si 44%", "motion": "stretches Si–O antisymmetrically"}]}, "structure": {"cell": {"a": 9.882, "c": 21.979}, "sites": [["Ba", "3a", 0, 0, 0], ["Ba", "6c", 0, 0, 0.3364], ["Ba", "18f", 0.0043, 0.3103, 0.5579], ["Sc", "6c", 0, 0, 0.1646], ["Si", "18f", 0.0054, 0.359, 0.4095], ["O", "18f", 0.0046, 0.1986, 0.4263], ["O", "18f", 0.0094, 0.1774, 0.7812], ["O", "18f", 0.01, 0.8334, 0.8944], ["O", "18f", 0.0244, 0.41, 0.3394]], "relaxed_in": "r²SCAN", "starting_structure": "a calculated one from the Materials Project"}, "ground_state": {"method": "r²SCAN", "program": "dft", "energy_above_hull_meV_per_atom": 0, "magnetic_order": "none"}, "notes_on_the_results": {"notes": ["The Born charges, as means over directions and each element's atoms, are 2.73 for Ba, 4.09 for Sc, 3.12 for Si and −2.15 for O. A line's dipole needn't follow from the mean Born charges, since their principal values run from −3.36 to −1.43 for O."]}, "run_times": {"this_property": ["r²SCAN DFPT Γ-point phonons, permittivity and Born charges with their ground state (41 atoms, 3×3×3 k-mesh, further k-points of its own for the field's response): 96 s on 16 vCPUs (Intel Xeon)."]}}